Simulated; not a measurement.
{"formula": "BaSnRuO6", "space_group": "P-31c", "property": "phonon spectrum", "method": {"name": "harmonic phonons by finite displacements in r²SCAN", "program": "Our DFT code for the forces and phonopy 4.13 for the interpolation, with our own scripts for the force constants and sums", "known_error": "In our tests of r²SCAN, 11 of 136 crystals with a measured structure had an imaginary mode, and in 7 crystals whose lowest mode was at 20i to 73i cm⁻¹, VASP's lay within 9 cm⁻¹ of it."}, "notes": ["The force constants are from frozen waves at 6 distinct wavevectors, on a superlattice that is at least 10 Å across.", "Its magnetic state has less symmetry than its space group, as has any distortion that comes with it, which can split modes, and where it makes two kinds of one named point, the softer is listed.", "The LO–TO splitting is from Born charges and ε∞ found by perturbation theory in our DFT code with PBEsol+U, on the crystal as relaxed in PBEsol+U, with a U of 3.5 eV on Ru, so the longitudinal modes and the highest frequency are less sure than the rest.", "The zone's boundary is listed only where a wave doubles the cell.", "The dispersion's lines are in the reciprocal axes of the conventional cell, and run from Γ up to the wave that doubles the primitive cell. A point with * is interpolated, which is least sure for the lowest branches, and can make a real mode imaginary. At ζ = 0 the longitudinal modes have their shift for that direction. The moments make some equivalent directions unlike. Each line is only one of those, and its indices don't say which.", "A negative frequency is an imaginary one.", "The values leave out spin–orbit coupling.", "The remaining notes are on the crystal's structure and ground state.", "The magnetic orders were compared without spin–orbit coupling, which is strong on Ru, and can change which is lowest.", "r²SCAN can choose the wrong magnetic order, or give one to a crystal that really has none."], "caution": "Some of these results are doubtful; see the notes after them.", "values": {"has_imaginary_modes": true, "most_imaginary_frequency_cm-1": -64, "most_imaginary_at": "Γ", "highest_frequency_cm-1": 702, "optical_frequencies_at_gamma_cm-1": [-64, 53, 56, 70, 73, 76, 84, 91, 92, 96, 121, 121, 132, 169, 183, 225, 233, 234, 240, 247, 247, 249, 250, 265, 270, 310, 313, 407, 413, 415, 431, 469, 470, 489, 502, 509, 510, 517, 522, 542, 546, 590, 608, 612, 613, 632, 636, 638, 692, 697, 697], "frequencies_at_zone_boundary_cm-1": {"M": [-57, 3, 13, 56, 70, 74, 82, 88, 93, 96, 100, 106, 132, 144, 165, 171, 187, 193, 206, 208, 229, 231, 243, 244, 252, 254, 276, 276, 335, 341, 413, 415, 447, 471, 478, 484, 491, 506, 514, 530, 530, 532, 588, 592, 592, 593, 618, 634, 641, 644, 645, 646, 685, 690], "L": [-24, -24, 40, 40, 66, 66, 86, 86, 97, 97, 103, 103, 136, 136, 169, 169, 190, 190, 207, 207, 231, 231, 243, 243, 253, 253, 276, 276, 338, 338, 414, 414, 466, 466, 480, 480, 490, 490, 524, 524, 531, 531, 585, 585, 596, 596, 631, 631, 638, 638, 646, 646, 687, 687], "A": [-10, -10, 35, 35, 48, 48, 58, 58, 78, 78, 89, 89, 117, 117, 138, 138, 176, 176, 228, 228, 243, 243, 245, 245, 249, 249, 268, 268, 311, 311, 414, 414, 419, 419, 469, 469, 507, 507, 511, 511, 515, 515, 545, 545, 609, 609, 610, 610, 634, 634, 690, 690, 697, 697]}, "dispersion_cm-1": {"(ζ, 0, 0)": {"ζ = 0": [0, 0, 0, 41, 53, 56, 71, 74, 76, 87, 91, 96, 99, 121, 121, 132, 169, 183, 226, 233, 234, 244, 247, 249, 250, 258, 270, 289, 313, 316, 413, 415, 430, 431, 470, 472, 495, 505, 510, 517, 522, 533, 546, 584, 597, 609, 612, 613, 632, 636, 662, 692, 697, 697], "ζ = 1/4*": [-14, 24, 45, 53, 62, 65, 72, 76, 82, 90, 93, 111, 121, 122, 141, 150, 172, 176, 222, 228, 229, 235, 241, 244, 263, 265, 287, 293, 318, 321, 420, 420, 439, 451, 469, 470, 493, 503, 512, 525, 536, 539, 566, 576, 596, 605, 612, 620, 628, 631, 661, 675, 689, 695], "ζ = 1/2": [-42, 17, 39, 51, 61, 73, 85, 86, 88, 98, 102, 114, 124, 126, 171, 174, 183, 185, 211, 212, 231, 233, 237, 239, 253, 254, 296, 299, 326, 327, 426, 428, 440, 469, 470, 475, 485, 491, 522, 535, 540, 552, 567, 568, 596, 602, 611, 616, 623, 628, 666, 680, 680, 686]}, "(ζ, ζ, 0)": {"ζ = 0": [-47, 0, 0, 0, 53, 56, 70, 74, 76, 91, 91, 96, 97, 121, 121, 132, 170, 183, 225, 233, 234, 242, 247, 249, 249, 250, 270, 290, 313, 324, 411, 415, 417, 431, 470, 470, 490, 505, 510, 517, 522, 541, 546, 589, 607, 612, 613, 615, 633, 636, 652, 693, 697, 697], "ζ = 1/3*": [19, 36, 54, 55, 71, 72, 90, 90, 93, 95, 98, 102, 144, 147, 172, 174, 180, 184, 198, 199, 227, 228, 249, 253, 259, 264, 270, 271, 335, 338, 421, 422, 465, 465, 472, 475, 494, 495, 518, 530, 536, 546, 568, 573, 595, 601, 618, 621, 623, 629, 670, 671, 681, 683], "ζ = 1/2": [-42, 17, 39, 51, 61, 73, 85, 86, 88, 98, 102, 114, 124, 126, 171, 174, 183, 185, 211, 212, 231, 233, 237, 239, 253, 254, 296, 299, 326, 327, 426, 428, 440, 469, 470, 475, 485, 491, 522, 535, 540, 552, 567, 568, 596, 602, 611, 616, 623, 628, 666, 680, 680, 686]}, "(0, 0, ζ)": {"ζ = 0": [-64, 0, 0, 0, 53, 56, 70, 73, 76, 84, 91, 94, 112, 121, 131, 138, 169, 183, 229, 233, 234, 240, 247, 247, 249, 250, 265, 270, 310, 313, 407, 413, 415, 431, 469, 470, 502, 505, 509, 510, 517, 522, 543, 546, 602, 608, 612, 613, 632, 636, 683, 692, 697, 697], "ζ = 1/4*": [-52, 12, 18, 30, 48, 49, 67, 73, 76, 81, 85, 92, 114, 120, 135, 138, 171, 181, 229, 230, 239, 241, 246, 247, 248, 249, 266, 270, 310, 312, 411, 413, 415, 428, 469, 470, 504, 506, 509, 512, 516, 519, 544, 546, 604, 609, 612, 612, 633, 635, 685, 692, 697, 697], "ζ = 1/2": [-10, -10, 35, 35, 48, 48, 58, 58, 78, 78, 89, 89, 117, 117, 138, 138, 176, 176, 228, 228, 243, 243, 245, 245, 249, 249, 268, 268, 311, 311, 414, 414, 419, 419, 469, 469, 507, 507, 511, 511, 515, 515, 545, 545, 609, 609, 610, 610, 634, 634, 690, 690, 697, 697]}}, "density_of_states": {"bin_width_cm-1": 40, "percent_of_modes": [2, 9, 9, 5, 6, 8, 9, 3, 3, 0, 5, 6, 6, 6, 5, 9, 4, 4], "percent_imaginary": 2.1}, "mean_frequency_cm-1": null, "zero_point_energy_meV_per_atom": null, "vibrational_entropy_J_per_K_mol_atoms": null, "isochoric_heat_capacity_J_per_K_mol_atoms": null}, "structure": {"cell": {"a": 5.354, "c": 11.311}, "sites": [["Ba", "2b", 0, 0, 0], ["Sn", "2c", "1/3", "2/3", 0.25], ["Ru", "2d", "2/3", "1/3", 0.25], ["O", "12i", 0.0203, 0.4035, 0.6513]], "relaxed_in": "r²SCAN", "starting_structure": "a calculated one from the Alexandria database"}, "ground_state": {"method": "r²SCAN", "program": "our DFT code", "energy_above_hull_meV_per_atom": 86, "magnetic_order": "antiferromagnetic"}, "notes_on_the_results": {"notes": ["There are imaginary modes at 5 of the 6 wavevectors that were calculated. The lowest calculated mode is 64i cm⁻¹ at Γ. It has 86% of its kinetic energy on O, and moves the atoms mostly perpendicular to c. O moves furthest. So the crystal would distort at 0 K, unless zero-point motion prevents it. Heat can make such a structure stable, which harmonic phonons can't show.", "The optical frequencies at Γ are without the shift of the longitudinal modes, which takes none above the highest.", "The sums over the modes don't count as values, since they need every mode to be real. With every imaginary mode, which is 2.1% of all, taken as a real one of the same size, the sums over the zone give a mean frequency of 338 cm⁻¹, a zero-point energy of 62.8 meV per atom, and at 298 K an entropy of 23.8 and a heat capacity of 19.3 J/(K·mol of atoms). The lowest gap in the spectrum runs from 300 to 310 cm⁻¹.", "The forces are those of its calculated antiferromagnetic order at 0 K.", "The remaining notes are on the crystal's structure and ground state.", "In its magnetic order, a distortion strains the crystal by up to 2.4% and shifts atoms by up to 0.06 Å, which is averaged out in the structure that is given.", "Without a U, the gap in r²SCAN of a compound with moments on an open d shell can be several times too narrow."]}, "run_times": {"this_property": ["Our DFT code, r²SCAN single point, 134 runs (spin-polarised): from 45 s (36 atoms, 120 k-points) to 5.0 min (72 atoms, 60 k-points) on 16 vCPUs, summing to 5.7 h.", "Our DFT code, PBEsol+U single point, 5 runs (36 atoms, 20 k-points, spin-polarised): 35 to 53 s each on 4 vCPUs (Intel Xeon), summing to 3.5 min.", "Our DFT code, PBEsol+U single point, 2 runs (36 atoms, spin-polarised): 25 s (72 k-points) and 70 s (96 k-points) on 16 vCPUs (Intel Xeon).", "Our DFT code, PBEsol+U search for the lowest filling of the orbitals (36 atoms, 4 k-points, spin-polarised, light settings): 95 s on 4 vCPUs (Intel Xeon).", "Our DFT code, PBEsol+U relaxation (36 atoms, 32 k-points, spin-polarised, 8 steps): 68 s on 16 vCPUs (Intel Xeon).", "Our DFT code, PBEsol+U single point with band energies, 2 runs (36 atoms, 72 k-points, spin-polarised): 35 s (bands at 10 k-points) and 82 s (bands at 94 k-points) on 16 vCPUs (Intel Xeon).", "Our DFT code, PBEsol+U DFPT permittivity and Born charges with their ground state (36 atoms, 72 k-points, further k-points of its own for the field's response, spin-polarised): 5.5 min on 16 vCPUs (Intel Xeon).", "phonopy, phonon spectrum and thermal properties from given force constants (18 atoms): 6 s on 4 vCPUs (AMD EPYC).", "phonopy, phonon density of states from given force constants (18 atoms): 3 s on 4 vCPUs (AMD EPYC).", "phonopy, phonon dispersion from given force constants (18 atoms): 1 s on 4 vCPUs (AMD EPYC).", "Together these used 94 vCPU-hours."]}}